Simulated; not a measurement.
{"formula": "LaFeGe", "space_group": "P4/nmm", "property": "Bader charges", "method": {"name": "r²SCAN, with Bader's analysis of the density", "program": "our DFT code", "known_error": "In our tests on over 100 crystals, our DFT code's and VASP's mean charges of an element differed by 0.01 e in the median, and by about 0.3 e at most, in perchlorates, where our DFT code's match a calculation with all the electrons."}, "notes": ["A Bader charge is not an oxidation state: in a salt it's usually smaller, and in an alloy it also counts how the atoms share the space.", "Our own script averages the atoms' charges, and gives any maximum of the density on a bond between two like atoms of a non-metal or metalloid to those atoms.", "Electrons between the atoms, as in an electride, count as an atom's unless the density has a maximum there.", "The remaining notes are on the crystal's structure and ground state.", "r²SCAN puts the magnetic metals Cr, Fe and Co too low in energy beside many of their compounds, so one that has been made can seem unstable, most of all where that element is among its competing phases.", "r²SCAN can give a metal moments that are too large, or that the real one lacks, and can choose the wrong order."], "caution": "The crystal's structure or ground state is in some doubt; see the notes after the results.", "values": {"mean_charges_e": {"La": 1.22, "Fe": 0.04, "Ge": -1.26}, "mean_basin_volumes_Å3": {"La": 25.4, "Fe": 14.1, "Ge": 25.1}}, "structure": {"origin_choice": 2, "cell": {"a": 4.291, "c": 7.02}, "sites": [["La", "2c", 0.25, 0.25, 0.3195], ["Fe", "2a", 0.75, 0.25, 0], ["Ge", "2c", 0.25, 0.25, 0.8115]], "relaxed_in": "r²SCAN", "starting_structure": "a calculated one from the Alexandria database"}, "ground_state": {"method": "r²SCAN", "program": "our DFT code", "energy_above_hull_meV_per_atom": 147, "magnetic_order": "antiferromagnetic"}, "notes_on_the_results": {"notes": ["The remaining notes are on the crystal's structure and ground state.", "In its magnetic order, a distortion strains the crystal by up to 0.7%, which is averaged out in the structure that is given."]}, "run_times": {"this_property": ["Our DFT code, r²SCAN single point with Bader charges (12 atoms, 400 k-points, spin-polarised): 55 s on 16 vCPUs (AMD EPYC)."]}}